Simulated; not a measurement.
{"formula": "MoS2", "space_group": "P-3m1", "property": "Bader charges", "method": {"name": "r²SCAN+rVV10, with Bader's analysis of the density", "program": "our DFT code", "known_error": "In our tests on over 100 crystals, our DFT code's and VASP's mean charges of an element differed by 0.01 e in the median, and by about 0.3 e at most, in perchlorates, where our DFT code's match a calculation with all the electrons."}, "notes": ["A Bader charge is not an oxidation state: in a salt it's usually smaller, and in an alloy it also counts how the atoms share the space.", "Our own script averages the atoms' charges, and gives any maximum of the density on a bond between two like atoms of a non-metal or metalloid to those atoms.", "Electrons between the atoms, as in an electride, count as an atom's unless the density has a maximum there."], "structure": {"cell": {"a": 3.219, "c": 5.971}, "sites": [["Mo", "1a", 0, 0, 0], ["S", "2d", "1/3", "2/3", 0.259]], "relaxed_in": "r²SCAN+rVV10", "starting_structure": "a calculated one from the Open Quantum Materials Database"}, "values": {"mean_charges_e": {"Mo": 1.4, "S": -0.7}, "mean_basin_volumes_Å3": {"Mo": 12.2, "S": 20.7}}, "ground_state": {"method": "r²SCAN+rVV10", "program": "our DFT code", "energy_above_hull_meV_per_atom": 293, "magnetic_order": "none"}, "notes_on_the_results": {"notes": ["The remaining notes are on the crystal's structure and ground state.", "The crystal lies 293 meV per atom above another structure of this formula, a measured one (COD 1531960) in space group P6_3/mmc."]}, "run_times": {"this_property": ["Our DFT code, r²SCAN+rVV10 single point with Bader charges (3 atoms, 4,356 k-points): 13 s on 4 vCPUs (AMD EPYC)."]}}